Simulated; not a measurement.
{"formula": "CuZn2GaSe4", "space_group": "I-42m", "property": "Seebeck coefficient against doping and temperature", "of": {"carriers": "electrons"}, "method": {"name": "Boltzmann equation at a constant relaxation time, on r²SCAN's bands with spin–orbit coupling", "program": "The DFT code and BoltzTraP2 26.3.1", "known_error": "In our tests on 18 doped crystals with gaps under 1 eV in r²SCAN, it missed 76 measured coefficients by 24 μV/K in the median, and nine in ten by under 100."}, "notes": ["BoltzTraP2 interpolated the bands from 126 k-points that symmetry leaves distinct, and misses further points near the edges by about 3 meV.", "Each mass is that of one parabolic band with as many electrons and the same conductivity or Seebeck coefficient.", "The values without an axis are for grains of all orientations side by side.", "While one sign of carrier conducts, the coefficient depends on how the relaxation time changes with energy, and not on its length. The second set of values has scattering in proportion to the density of states, which in doped crystals missed measurements by more, nearly always falling short, and sometimes had the wrong sign.", "The highest power factor is sought among the dopings of 10¹⁷ to 10²¹ per cm³ that give the coefficient the carriers' own sign, and leave the Fermi level within 0.5 eV of the gap.", "Doping only moves the Fermi level in the static crystal's bands, which is crude at 10²¹ per cm³. Phonon drag and polarons are left out, and whether the crystal can be so doped or so heated isn't calculated.", "The remaining notes are on the crystal's structure and ground state.", "r²SCAN puts Cu's and Ag's filled d levels too high, so such a compound's gap is typically 0.6 to 1.1 eV too narrow, and can close."], "caution": "Some of these results are doubtful; see the notes after them.", "values": {"net_doping_per_cm3": [1e+18, 1e+19, 1e+20, 1e+21], "seebeck_coefficient_microvolt_per_K": {"300 K": [-216, -73, -21, null], "600 K": [-306, -134, -44, null], "900 K": [-364, -182, -68, null]}, "seebeck_coefficient_with_scattering_by_density_of_states_microvolt_per_K": {"300 K": [-165, -38, -1, null], "600 K": [-247, -81, -3, null], "900 K": [-298, -119, -7, null]}, "seebeck_coefficient_by_axis_microvolt_per_K": {"a": {"300 K": [-216, -74, -22, null], "600 K": [-307, -135, -44, null], "900 K": [-364, -183, -69, null]}, "c": {"300 K": [-215, -73, -21, null], "600 K": [-306, -134, -43, null], "900 K": [-363, -182, -66, null]}}, "conductivity_over_relaxation_time_1e18_per_ohm_m_s": {"300 K": [0.24, 2.1, 13, null], "600 K": [0.21, 1.9, 12, null], "900 K": [0.19, 1.8, 12, null]}, "conductivity_over_relaxation_time_by_axis_1e18_per_ohm_m_s": {"a": {"300 K": [0.23, 2.0, 13, null], "600 K": [0.21, 1.9, 12, null], "900 K": [0.19, 1.8, 12, null]}, "c": {"300 K": [0.24, 2.1, 13, null], "600 K": [0.22, 2.0, 12, null], "900 K": [0.19, 1.8, 12, null]}}, "undoped_seebeck_coefficient_microvolt_per_K": {"600 K": -654, "900 K": -432}, "undoped_seebeck_coefficient_with_scattering_by_density_of_states_microvolt_per_K": {"600 K": -825, "900 K": -532}, "undoped_seebeck_coefficient_by_axis_microvolt_per_K": {"a": {"600 K": -658, "900 K": -432}, "c": {"600 K": -647, "900 K": -434}}, "undoped_conductivity_over_relaxation_time_1e18_per_ohm_m_s": {"600 K": 0.00026, "900 K": 0.014}, "undoped_conductivity_over_relaxation_time_by_axis_1e18_per_ohm_m_s": {"a": {"600 K": 0.00026, "900 K": 0.013}, "c": {"600 K": 0.00026, "900 K": 0.014}}, "undoped_carriers_of_each_sign_per_cm3": {"600 K": 1100000000000000.0, "900 K": 6.2e+16}, "fermi_level_above_the_conduction_band_bottom_eV": {"300 K": [0.01, 0.14, 0.49, null], "600 K": [-0.05, 0.12, 0.48, null], "900 K": [-0.13, 0.08, 0.46, null]}, "conductivity_mass_in_electron_masses": {"300 K": [0.12, 0.14, 0.22, null], "600 K": [0.13, 0.15, 0.23, null], "900 K": [0.15, 0.16, 0.24, null]}, "seebeck_mass_in_electron_masses": {"300 K": [0.11, 0.12, 0.15, null], "600 K": [0.12, 0.12, 0.16, null], "900 K": [0.12, 0.13, 0.17, null]}, "highest_power_factor_over_relaxation_time_1e10_W_per_m_K2_s": {"300 K": 1.3, "600 K": 3.5, "900 K": 6.3}, "doping_at_that_power_factor_per_cm3": {"300 K": 3e+18, "600 K": 1e+19, "900 K": 2e+19}, "seebeck_coefficient_at_that_power_factor_microvolt_per_K": {"300 K": -134, "600 K": -134, "900 K": -133}, "gap_of_these_bands_eV": 1.0}, "structure": {"cell": {"a": 5.641, "c": 11.197}, "sites": [["Cu", "2a", 0, 0, 0], ["Zn", "4d", 0, 0.5, 0.25], ["Ga", "2b", 0, 0, 0.5], ["Se", "8i", 0.2492, 0.2492, 0.1226]], "relaxed_in": "r²SCAN", "starting_structure": "a calculated one from the Materials Project"}, "ground_state": {"method": "r²SCAN", "program": "dft", "energy_above_hull_meV_per_atom": 4, "magnetic_order": "none"}, "notes_on_the_results": {"notes": ["The bands have a gap of 1.00 eV, against a gap of 1.04 eV without spin–orbit coupling.", "Within 0.3 eV of their bottom, the conduction bands have minima at Γ (one valley).", "The undoped values hang on the gap, and the coefficient above all on the assumption that electrons and holes have the same relaxation time. At 600 and 900 K they hold only for a perfect crystal, since a real one's defects can outnumber so few carriers. At 600 K the coefficient can be tens of μV/K off, since the sums count no state over 18 kT from the Fermi level. At 300 K the gap is too wide for the sums to give them.", "A null Seebeck coefficient at one doping is where the Fermi level would lie over 0.5 eV beyond the gap, which wasn't calculated."]}, "run_times": {"this_property": ["r²SCAN+SOC single point with band energies, 4 runs (8 atoms, 75 k-points): from 12 s (bands at 16 k-points) to 21 s (bands at 27 k-points) on 16 vCPUs, summing to 69 s.", "BoltzTraP2, band interpolation and Boltzmann transport (8 atoms, 10 bands, 126 irreducible k-points): 9 s on 4 vCPUs (AMD EPYC).", "BoltzTraP2, band interpolation and search for valleys (8 atoms, 10 bands, 126 irreducible k-points): 9 s on 4 vCPUs (AMD EPYC).", "Together these used 20 vCPU-minutes."]}}